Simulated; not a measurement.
{"formula": "Sr3Sn2O7", "space_group": "I4/mmm", "property": "large polarons", "method": {"name": "r²SCAN, by Fröhlich's model and Feynman's solution of it, from the band masses, the Born charges and the vibrations at Γ", "program": "dft", "known_error": "In our tests on six simple semiconductors and halides, the electrons' coupling lay within 20% of the value that follows from measurements in five (listed by Devreese, arXiv:cond-mat/0004497) and was half of it in CuCl (whose measured phonon we took from memory), and holes, edges of d or f bands and compounds of Pb, Bi or Po weren't tested."}, "notes": ["Spin–orbit coupling is left out. Where an edge is made of the levels of Sn, other than s levels, it can change that carrier's mass severalfold, and the other values change with the mass.", "Masses are in electron masses, at the polar phonons' energy from each band edge, and α is the Fröhlich coupling. The model leaves out short-range forces, which can trap a carrier whatever its α.", "Here k is in the reciprocal vectors of the cell that is given.", "The remaining notes are on the crystal's structure and ground state.", "The gap in r²SCAN is typically 20 to 30% too narrow, by our tests."], "caution": "Some of these results are doubtful; see the notes after them.", "values": {"electron_frohlich_coupling": 2.26, "electron_polaron_binding_meV": 119, "electron_polaron_mass_m_e": 0.54, "hole_frohlich_coupling": 4.97, "hole_polaron_binding_meV": 273, "hole_polaron_mass_m_e": null, "mean_longitudinal_polar_phonon_meV": 51}, "structure": {"cell": {"a": 4.063, "c": 20.671}, "sites": [["Sr", "2a", 0, 0, 0], ["Sr", "4e", 0, 0, 0.1857], ["Sn", "4e", 0, 0, 0.4011], ["O", "2b", 0, 0, 0.5], ["O", "4e", 0, 0, 0.3021], ["O", "8g", 0, 0.5, 0.097]], "relaxed_in": "r²SCAN", "starting_structure": "a calculated one from the Alexandria database"}, "ground_state": {"method": "r²SCAN", "program": "dft", "energy_above_hull_meV_per_atom": 14, "magnetic_order": "none"}, "notes_on_the_results": {"notes": ["ε∞ is 3.72 and ε₀ is 25.3, and 1/ε∞ − 1/ε₀, as a mean over directions, is 0.227. The longitudinal polar modes that screen most lie between 20 and 96 meV. One mean stands for them only roughly.", "Electrons, at Γ: the conductivity mass is 0.35, and α uses ⟨√m⟩² = 0.35. Summed over the polar modes, α is 2.26, and with a mean phonon of 51 meV the length √(ħ/2mω) is 14.6 Å. The polaron is bound by 119 meV, and its mass is 0.54.", "Holes, at the zone-boundary point k = (0.5, 0.5, 0): the conductivity mass is 1.4, and α uses ⟨√m⟩² = 1.6. Summed over the polar modes, α is 4.97, and with a mean phonon of 51 meV the length √(ħ/2mω) is 6.7 Å. The polaron is bound by 273 meV, and its mass is 9.1. With the band's anisotropy, the coupling is taken to add to the polaron's mass as α = 5.89 would in a round band. By direction and band, the masses run from about 0.76 to 4.5 or more, so one mass stands for them only roughly. The polaron's mass counts as no value, since at so strong a coupling it rises steeply with any error in α, and the carrier may trap itself.", "The remaining notes are on the crystal's structure and ground state.", "Another structure of this formula, one from the Materials Project in space group Cmcm, lies 13 meV per atom below the crystal."]}, "run_times": {"this_property": ["r²SCAN DFPT Γ-point phonons, permittivity and Born charges with their ground state (12 atoms, 64 k-points, further k-points of its own for the field's response): 11 s on 16 vCPUs (AMD EPYC).", "r²SCAN single point with band energies, 2 runs (12 atoms, 64 k-points): 11 s (bands at 49 k-points) and 11 s (bands at 42 k-points) on 4 vCPUs (Intel Xeon).", "Together these used 4.4 vCPU-minutes."]}}